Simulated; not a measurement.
{"formula": "BaPdSn3", "space_group": "I4mm", "property": "shifts of the vibrations at Γ with pressure", "method": {"name": "harmonic modes at Γ, from force constants by perturbation theory in r²SCAN, in cells with 2% less and more volume, with the shape and atoms relaxed", "program": "The DFT code, with our own scripts for the modes and their slopes", "known_error": "In our only test on a metal, Sb, the slope was nearly twice the measured one, while in 14 insulators without moments, half of 62 measured slopes, all under 10 cm⁻¹ per GPa, were met within 0.4."}, "notes": ["A Grüneisen parameter is −d ln ν/d ln V, and a slope is that times the frequency over the bulk modulus, both at zero pressure and 0 K.", "In our tests, two codes' Grüneisen parameters differed by up to 0.15 for lines above 170 cm⁻¹, and mostly by up to 0.4 for those from 90 to 150, and none under 90 was compared. For a line near 90 cm⁻¹ that pressure softens fast, they were −5.9 and −4.4.", "In our tests on 20 non-magnetic metals in r²SCAN, 1.5 times the k-points along each axis changed the highest line's Grüneisen parameter by 3% or less in 18, and by 10 and 14% in the other two.", "The k-points can move a metal's low modes far: in our tests a denser mesh raised one by half in one metal, and made a large imaginary one real in another.", "The values leave out spin–orbit coupling."], "caution": "Some of these results are doubtful; see the notes after them.", "values": {"highest_mode_slope_cm-1_per_GPa": 6.0, "highest_mode_gruneisen_parameter": 2.3, "least_gruneisen_parameter_of_modes_from_50_cm-1": 0.8, "modes": [{"frequency_cm-1": 67, "symmetry": "E", "allowed_in": "Raman and infrared", "gruneisen_parameter": 0.8, "slope_cm-1_per_GPa": 0.8, "kinetic_energy_and_motion": "Sn 49%, Pd 33%, Ba 17%"}, {"frequency_cm-1": 85, "symmetry": "A1", "allowed_in": "Raman and infrared", "gruneisen_parameter": 2.0, "slope_cm-1_per_GPa": 2.7, "kinetic_energy_and_motion": "Ba 69%, Sn 18%"}, {"frequency_cm-1": 89, "symmetry": "E", "allowed_in": "Raman and infrared", "gruneisen_parameter": 1.9, "slope_cm-1_per_GPa": 2.8, "kinetic_energy_and_motion": "Sn 50%, Ba 49%"}, {"frequency_cm-1": 102, "symmetry": "B1", "allowed_in": "Raman", "gruneisen_parameter": 1.6, "slope_cm-1_per_GPa": 2.7, "kinetic_energy_and_motion": "Sn 100%"}, {"frequency_cm-1": 117, "symmetry": "E", "allowed_in": "Raman and infrared", "gruneisen_parameter": 2.0, "slope_cm-1_per_GPa": 3.9, "kinetic_energy_and_motion": "Sn 88%"}, {"frequency_cm-1": 149, "symmetry": "A1", "allowed_in": "Raman and infrared", "gruneisen_parameter": 1.4, "slope_cm-1_per_GPa": 3.5, "kinetic_energy_and_motion": "Sn 68%, Pd 24%"}, {"frequency_cm-1": 164, "symmetry": "A1", "allowed_in": "Raman and infrared", "gruneisen_parameter": 2.6, "slope_cm-1_per_GPa": 7.0, "kinetic_energy_and_motion": "Sn 55%, Pd 45%"}, {"frequency_cm-1": 165, "symmetry": "E", "allowed_in": "Raman and infrared", "gruneisen_parameter": 2.3, "slope_cm-1_per_GPa": 6.0, "kinetic_energy_and_motion": "Sn 53%, Pd 47%"}], "bulk_modulus_GPa": 61, "percent_change_of_axes_for_1_percent_of_volume": {"a": 0.34, "c": 0.32}}, "structure": {"cell": {"a": 4.934, "c": 11.219}, "sites": [["Ba", "2a", 0, 0, 0], ["Pd", "2a", 0, 0, 0.3501], ["Sn", "2a", 0, 0, 0.588], ["Sn", "4b", 0, 0.5, 0.2504]], "relaxed_in": "r²SCAN", "starting_structure": "a calculated one from the Materials Project"}, "ground_state": {"method": "r²SCAN", "program": "dft", "energy_above_hull_meV_per_atom": 0, "magnetic_order": "none"}, "notes_on_the_results": {"notes": ["If it's really a metal, free electrons largely hide the infrared lines.", "A separate calculation of its harmonic spectrum, by frozen waves, found no imaginary mode at its own wavevectors."]}, "run_times": {"this_property": ["r²SCAN relaxation in a fixed cell, 5 runs (5 atoms, 600 k-points): from 28 s (1 step) to 46 s (4 steps) on 4 vCPUs (Intel Xeon), summing to 3.2 min.", "r²SCAN DFPT Γ-point phonons with their ground state, 3 runs (5 atoms, 600 k-points): 5.5 to 8.3 min each on 16 vCPUs (Intel Xeon), summing to 21 min.", "Together these used 5.7 vCPU-hours."]}}